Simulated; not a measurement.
{"formula": "WSe2", "space_group": "P6_3/mmc", "property": "relaxed structure and ground state", "method": {"name": "r²SCAN+D4", "program": "dft", "in_general": "The crystal is relaxed with density functional theory in a plane-wave PAW code, using r²SCAN+D4, with spin. That is r²SCAN, a meta-GGA functional, with the D4 correction for dispersion forces. DFT starts from a learned potential's guess (PET-MAD or PET-OMat) where that lies near the starting structure, and from the starting structure too where the guess goes far. A few collinear magnetic orders are tried wherever a moment survives, and the relaxation keeps the starting symmetry unless such an order lowers it. All this is at 0 K, for perfectly ordered crystals, without zero-point energy, spin–orbit coupling or a Hubbard U. D4 adds an attraction between pairs of atoms, whose strength goes by their elements, their numbers of neighbours and their estimated charges, and a term for triples. For many elements the pairs' strength can change abruptly with the number of neighbours, which put steps of up to 40 meV per atom in the energies of their measured crystals as we scaled the cells. Such steps turned up with Be, Na, Mg, K, Ca, Cr, Mn, Fe, Co, Ni, Rb, Sr, Tc, Ru, Pd, In, Sn, Cs, Ba, Eu, Re, Os, Tl and Pb, though seldom with some of them. Smaller ones, of up to about 7 meV per atom, also turned up with some of the other elements, most often Mo and W."}, "values": {"volume_Å3_per_atom": 20.82, "density_g_per_cm3": 9.09, "formation_energy_eV_per_atom": -0.617, "band_gap_eV": 1.17, "least_direct_gap_eV": 1.6, "magnetic_order": "none"}, "structure": {"cell": {"a": 3.303, "c": 13.226}, "sites": [["W", "2c", "1/3", "2/3", 0.25], ["Se", "4f", "1/3", "2/3", 0.6242]], "relaxed_in": "r²SCAN+D4", "starting_structure": "a measured one from the Crystallography Open Database", "before_relaxation": {"space_group": "P6_3/mmc", "cell": {"a": 3.282, "c": 12.96}, "sites": [["W", "2c", "1/3", "2/3", 0.25], ["Se", "4f", "1/3", "2/3", 0.6211]]}}, "measured": ["Measured at an unlisted temperature: a = 3.282 Å and c = 12.960 Å (Schutte et al., Journal of Solid State Chemistry, 1987; COD 9012193). The relaxed volume is 3.4% larger. In the measured cell, the relaxed fractional coordinates put every atom within 0.04 Å of its measured place."], "notes_on_the_results": {"notes": ["Relaxed WSe₂: space group P6_3/mmc, 6 atoms in the primitive cell, 20.82 Å³ per atom, 9.09 g/cm³", "Neighbours: W has 6 Se at 2.53 Å and 6 W at 3.30 Å [WSe₆ trigonal prism]. Se has 3 W at 2.53 Å.", "The strongest bonds, judged by their lengths, form layers, and the shortest contact between those is Se–Se at 3.80 Å.", "Formation energy: −0.617 eV per atom, from bcc W (space group Im-3m) and trigonal Se (space group P3_121).", "Magnetism: no moments survive from a start with parallel spins.", "Band gap (r²SCAN+D4): 1.17 eV, indirect, from Γ to a point near k = (0.18, 0.18, 0). The least direct gap is 1.60 eV, at K. Here k is in the reciprocal axes of the conventional cell."]}, "run_times": {"this_calculation": ["r²SCAN+D4 single point (6 atoms, 98 k-points, spin-polarised): 11 s on 4 vCPUs (Intel Xeon).", "r²SCAN+D4 relaxation, 3 runs (6 atoms): from 12 s (363 k-points, 4 steps) to 14 s (98 k-points, 2 steps) on 4 vCPUs (Intel Xeon), summing to 39 s.", "r²SCAN+D4 single point with band energies, 2 runs (6 atoms, 98 k-points): 5 s (bands at 70 k-points) and 6 s (bands at 27 k-points) on 4 vCPUs.", "Together these used 4.1 vCPU-minutes."]}}